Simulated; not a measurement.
{"formula": "FeSn2(BO3)2", "space_group": "C2/m", "property": "electric field gradients and quadrupole couplings", "method": {"name": "r²SCAN+U+rVV10 (U = 2.5 eV on Fe)", "program": "dft", "known_error": "In our tests on 74 crystals, none a known magnet or with a U, 83 quadrupole couplings lay typically 10% from the measured ones, but small ones can be far off, and in four salts with nearly degenerate d orbitals Fe's Mössbauer splittings were mostly 1.6 to 3 times too large."}, "notes": ["The gradients are for atoms at rest. Vzz is the tensor's principal value of largest size. A coupling is the size of eQVzz/h, for the isotope's tabulated quadrupole moment Q (Stone, IAEA, INDC(NDS)-0833, 2021). A site's number counts its element's sites in the structure's order.", "Spin–orbit coupling is left out, which can move the gradients at and beside Sn. In our tests it moved some heavy elements' by next to nothing, and Bi's in Bi₂Se₃ by over half.", "The gradients are those of the magnetic state, whose order, uneven filling of the orbitals or slight distortion can give a site a gradient or an asymmetry that the structure's symmetry forbids. Where it makes a site's atoms differ, the largest is given. An NQR line leaves out the hyperfine field of that order, which would split it.", "The remaining notes are on the crystal's structure and ground state.", "In our tests on oxides, the gap in r²SCAN with a U missed measured ones by 0.5 eV on average, and was about as often too wide as too narrow.", "r²SCAN+U+rVV10 can choose the wrong magnetic order, or give one to a crystal that really has none."], "caution": "Some of these results are doubtful; see the notes after them.", "values": {"sites": {"Fe": {"Vzz_1e21_V_per_m2": 14.3, "asymmetry": 0.93}, "Sn": {"Vzz_1e21_V_per_m2": -25.7, "asymmetry": 0.18}, "B": {"Vzz_1e21_V_per_m2": 2.72, "asymmetry": 0.01, "Vzz_axis": "at 88° to its shortest bond (to O)", "isotope": "11B", "quadrupole_coupling_size_MHz": 2.67, "highest_NQR_line_MHz": 1.33}, "O1": {"Vzz_1e21_V_per_m2": -10.9, "asymmetry": 0.4, "isotope": "17O", "quadrupole_coupling_size_MHz": 6.73, "highest_NQR_line_MHz": 1.96}, "O2": {"Vzz_1e21_V_per_m2": 4.0, "asymmetry": 0.78, "isotope": "17O", "quadrupole_coupling_size_MHz": 2.48, "highest_NQR_line_MHz": 0.679}}}, "structure": {"cell": {"a": 8.021, "b": 5.64, "c": 6.283, "beta": 96.93}, "sites": [["Fe", "2a", 0, 0, 0], ["Sn", "4i", 0.2901, 0, 0.6714], ["B", "4i", 0.3982, 0, 0.1517], ["O", "4i", 0.2568, 0, 0.0064], ["O", "8j", -0.0192, 0.2938, 0.2241]], "relaxed_in": "r²SCAN+U+rVV10 (U = 2.5 eV on Fe)", "starting_structure": "a calculated one from the Open Quantum Materials Database"}, "ground_state": {"method": "r²SCAN+U+rVV10", "program": "dft", "energy_above_hull_meV_per_atom": 152, "magnetic_order": "antiferromagnetic"}, "notes_on_the_results": {"notes": ["By Löwdin's projections, B's p orbital along the axis of Vzz holds 0.55 electrons, and the two across it 0.64 each on average. These counts move charge from anions to cations, so they compare only between sites with like neighbours, and to about 0.03 electron. In our tests an imbalance of under 0.2 electron followed the gradient poorly.", "Where the asymmetry is near 1, Vzz's sign and axis say little.", "The remaining notes are on the crystal's structure and ground state.", "The crystal's relaxation moved far from the starting structure.", "The electrons with a U may settle in several states, and this is the lowest that a search found in this cell."]}, "run_times": {"this_property": ["r²SCAN+U+rVV10 single point with electric field gradients (22 atoms, 144 k-points, spin-polarised): 27 s on 16 vCPUs (AMD EPYC).", "r²SCAN+U+rVV10 single point (22 atoms, 144 k-points, spin-polarised): 33 s on 16 vCPUs (AMD EPYC).", "Together these used 16 vCPU-minutes."]}}